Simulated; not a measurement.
{"fragment": "chd", "formula": "C6H8", "abbreviations": {"chd": "1,3-cyclohexadiene, C6H8"}, "face": "Rh(111)", "about": "Part of a network of reactions for the thermal atomic layer deposition of Rh on itself. The slab was cut from the crystal at rev-vdW-DF2's lattice (a = 3.811 Å), and is 6.6 Å thick, with its lowest 50% of atoms held. In rev-vdW-DF2's tests of this slab with Cl, CO and an adatom, a finer k-mesh than the energies' moved an energy of adsorption by up to 0.01 eV (0.6%), a wider cell (where the site was the same) by 0.04 eV (2.1%), and more held layers by 0.06 eV (3.0%), where the percentages are of those energies' mean size. The clean slab has no moment in rev-vdW-DF2, but r²SCAN+rVV10 has a magnetic state that is 3 meV an atom lower, which isn't used.", "method": "Plane-wave PAW DFT. rev-vdW-DF2 made the structures and vibrations, from starts that learned potentials proposed, and r²SCAN+rVV10, optB88-vdW and RPBE are single points on those structures. optB88-vdW is close kin to rev-vdW-DF2, so their agreement shows little, and RPBE has no dispersion, so it binds large fragments too weakly. A star marks what is adsorbed. Each fragment is alone in its cell on a clean face, where a film that grows is crowded and rough. Energies are electronic, with no zero-point energy unless they say so. The slab is Rh64, with its lowest 32 atoms held, in a cell of 1.01 nm² by 25 Å, with a dipole correction. Its k-mesh is 2×2 shifted for structures and 3×3 shifted for energies, which are extrapolated from a Gaussian smearing of 0.2 eV. Each energy had a search for lower electronic states. rev-vdW-DF2's also tested for a magnet, and the other methods have spin only where it found one. Free molecules and solids were relaxed in rev-vdW-DF2 too, in cells and meshes of their own, and each method has one cutoff for them and the slab. Atoms count as bonded within 1.22 times the sum of their covalent radii plus 0.1 Å, and hollows of different stacking aren't told apart. Wavenumbers are with the slab held still, so by the reduced mass the stretch of a bond to one of its atoms is too low, by up to about half where that atom is much the lighter.", "search": "The learned potential PET-MAD relaxed 112 starts, which were made by docking it at random sites. It then tried 96 changes to the lowest. Another learned potential relaxed 144 more starts. DFT relaxed 3 of the proposed structures.", "known_errors": ["Against 9 binding energies of H, O and small molecules on Ru, Rh and Ir, derived from measurements, the mean absolute error was 0.33 eV (29% of the mean size) in rev-vdW-DF2, 0.49 (43%) in r²SCAN+rVV10, 0.33 (29%) in optB88-vdW and 0.29 (25%) in RPBE. In rev-vdW-DF2, all of them were too strong. RPBE's error is mostly that of NH₃ and two alkanes, which it binds too weakly or not at all. In rev-vdW-DF2, 7 differences between them of over 0.2 eV (0.61 on average) were 25% off, and 100% had the right sign. So rev-vdW-DF2 missed our pass mark (0.2 eV and 25%, with differences under 50% off and 85% right in sign). Trends between faces are barely tested. No measured case had a halogen, a precursor or a large ligand, or was on Mo or a compound.", "A random 75 early fragments were searched again, about three times as hard and from another seed. In rev-vdW-DF2 that found a state over 0.1 eV lower (3% of a mean formation energy) in 6 of them, by at most 0.8 eV. The larger ones among them had had about 50 to 65 starts on PET-MAD, where later ones have 112."], "first_starts_that_became_something_else_on_PET-MAD": {"cyclo[CCHCH2CH2CHCH]* + H*": 6, "cyclo[CH(CH)CH2CH2CHCH]*": 4, "cyclo[CCH2CH2CHCHCH]* + H*": 4}, "adsorption_energy_eV": {"reaction": "chd(g) → chd*", "rev-vdW-DF2": -2.4, "r²SCAN+rVV10": -2.81, "optB88-vdW": -2.3, "RPBE": -0.7, "range": "2.11 eV, 103% of their mean size (0.51 eV without RPBE)", "signs": "agree"}, "formation_energy_eV": {"reaction": "6 CH4(g) → chd* + 8 H2(g)", "rev-vdW-DF2": 4.15, "r²SCAN+rVV10": 4.59, "optB88-vdW": 4.2, "RPBE": 6.56, "range": "2.41 eV, 49% of their mean size (0.44 eV without RPBE)", "signs": "agree"}, "desorption": {"about": "Whole, by detailed balance with an ideal gas, assuming that every collision sticks with no barrier, on 15 sites a nm². It may react sooner. The adsorbate's atoms vibrate harmonically on a rigid slab, with imaginary modes and those under 50 cm⁻¹ raised to that, which understates the entropy of what is loosely bound.", "°C": [200, 300, 400], "rev-vdW-DF2_zero_point_change_on_adsorbing_eV": -0.03, "free_energy_of_adsorption_at_10_Pa_eV": {"rev-vdW-DF2": [-1.04, -0.76, -0.47], "r²SCAN+rVV10": [-1.45, -1.17, -0.88], "optB88-vdW": [-0.95, -0.66, -0.37], "RPBE": [0.66, 0.94, 1.23]}, "log10_rate_constant_per_s": {"rev-vdW-DF2": [-7.2, -2.7, 0.3], "r²SCAN+rVV10": [-11.5, -6.3, -2.7], "optB88-vdW": [-6.1, -1.9, 1.1], "RPBE": [11.0, 12.2, 13.1], "range": [22.5, 18.5, 15.8], "range_without_RPBE": [5.4, 4.4, 3.8]}}, "in_rev-vdW-DF2": {"bonded": "C to 1 Rh (×4)", "bonds_to_the_slab_Å": {"C1–Rh(s)": [2.14], "C3–Rh(s)": [2.25], "C5–Rh(s)": [2.16], "C13–Rh(s)": [2.12]}, "own_bonds_Å": {"C1–C3": 1.46, "C3–C5": 1.43, "C5–C7": 1.51, "C7–C10": 1.53, "C1–C13": 1.48, "C10–C13": 1.53}, "bader_charge_e": -0.11, "bader_charges_e": {"C1": -0.09, "C3": -0.09, "C5": -0.08, "C7": 0.04, "C10": 0.05, "C13": -0.08}, "work_function_eV": {"clean": 5.43, "with_it": 4.44}, "d_band_centre_of_the_bonded_atoms_when_clean_eV": -1.77, "largest_move_of_a_slab_atom_Å": 0.18, "wavenumbers_cm-1": "93 95 126 208 244 325 382 425 509 519 555 710 763 800 813 852 878 901 923 966 999 1049 1067 1104 1127 1185 1223 1282 1303 1327 1356 1378 1408 1416 2497 2863 2923 2932 2958 2972 2995 3029", "poses_and_their_eV_above_it_on_the_structures_mesh": [["C to 1 Rh (×4)", 0.0], ["C to 1 Rh (×4); H to 1 Rh", 0.08]], "structure_Å": "C1 0.00 0.00 2.09; H2 -0.92 -0.38 2.58; C3 1.18 -0.85 2.17; H4 1.03 -1.92 2.39; C5 2.50 -0.31 2.30; H6 3.29 -1.02 2.57; C7 2.72 1.11 2.76; H8 3.35 1.69 2.03; H9 3.36 1.09 3.66; C10 1.42 1.87 3.04; H11 1.11 1.66 4.08; H12 1.59 2.96 2.98; C13 0.26 1.46 2.13; H14 -0.65 2.04 2.37; Rh(s) -0.59 -0.48 0.09; Rh(s) 2.15 -0.53 0.18; Rh(s) 0.72 1.87 0.10"}, "run_times": ["a search for a fragment's poses with the learned potential PET-MAD (78 atoms): 771 s on 16 vCPUs (AMD EPYC).", "relaxations with a learned potential, and not DFT (78 atoms): 21 s on one shared H100.", "rev-vdW-DF2 relaxation of a slab, 4 runs (64 to 78 atoms): 27 to 202 s each on 16 vCPUs (AMD EPYC).", "rev-vdW-DF2 single point on a slab, with a search for lower electronic states, 3 runs (64 to 78 atoms): 18 to 348 s each on 16 vCPUs (AMD EPYC).", "r²SCAN+rVV10 single point on a slab, with a search for lower electronic states, 2 runs (64 to 78 atoms): 101 to 268 s each on 16 vCPUs (AMD EPYC).", "optB88-vdW single point on a slab, with a search for lower electronic states, 2 runs (64 to 78 atoms): 40 to 75 s each on 16 vCPUs (AMD EPYC).", "RPBE single point on a slab, with a search for lower electronic states, 2 runs (64 to 78 atoms): 29 to 45 s each on 16 vCPUs (AMD EPYC).", "rev-vdW-DF2 force constants of an adsorbate by finite differences in the DFT code, 3 runs (78 atoms): 494 to 569 s each on 16 vCPUs (AMD EPYC)."]}